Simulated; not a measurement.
{"formula": "Li2V18O39", "space_group": "C2/m", "property": "orbital make-up of the electronic states", "method": {"name": "r²SCAN+U (U = 1 eV on V), with Löwdin's projections of the states", "program": "our DFT code", "known_error": "In our tests on eleven compounds of Cr to Ni, VASP's U, which acts on other orbitals than our DFT code's, gave the d states 1 to 9 points more of the valence edge, in one made the lowest empty state another band's, and moved the d states' centre up by up to 0.4 eV and the anion's p down by up to 0.6 in the five where those were compared, while another choice of orbitals often changes a share by 10 to 60% of itself."}, "notes": ["Our DFT code projects the states on free atoms' orbitals, made orthogonal by Löwdin's method, and our own script averages over energy, so counts and shares are approximate.", "A shell's centre is the mean energy of the middle 80% of its filled states, over all its element's atoms, and its marks are the means around their 10% and 90% points. Its count includes its share of the bonds, so a formally empty shell has one too.", "What a shell has below the lowest energy that is counted, as in the 2s bands of N, O and F, is left out, so its count can be short.", "Energies are from the Fermi level, and states are counted down to −12 eV. A shell may have gaps between its marks, so its centre is a mean and needn't be a level. Weight in a distant band can pull a mark far out, and the centre too.", "The U lowers the filled states of the shell that it acts on and raises the empty ones, so these figures depend on its size.", "Densities of states are of both spins, and are converged to about 5%, except beside narrow peaks and in dips. Those at the Fermi level are averaged over about 0.1 eV, so beside a steep edge they take in its tail.", "The rest of the states lies in shells that aren't named, such as most elements' outer s, or in no orbital, as between the atoms. Most metals' empty p shells aren't projected on, so their neighbours' counts and shares take in part of that weight.", "The remaining notes are on the crystal's structure and ground state.", "r²SCAN+U can choose the wrong magnetic order, or give one to a crystal that really has none.", "A U can give moments to a compound with one d electron that really has none, as it does the metal SrVO₃, and VO₂, whose ions really pair."], "caution": "The crystal's structure or ground state is in some doubt; see the notes after the results.", "structure": {"cell": {"a": 21.952, "b": 3.664, "c": 17.212, "beta": 105.28}, "sites": [["Li", "4i", 0.2417, 0, 0.341], ["V", "4i", 0.0503, 0, 0.0984], ["V", "4i", 0.0885, 0, 0.8249], ["V", "4i", 0.1409, 0, 0.6558], ["V", "4i", 0.1892, 0, 0.0212], ["V", "4i", 0.2427, 0, 0.8476], ["V", "4i", 0.2986, 0, 0.5513], ["V", "4i", 0.3811, 0, 0.7614], ["V", "4i", 0.4343, 0, 0.4727], ["V", "4i", 0.4782, 0, 0.3099], ["O", "2a", 0, 0, 0], ["O", "4i", 0.026, 0, 0.8604], ["O", "4i", 0.0503, 0, 0.7015], ["O", "4i", 0.081, 0, 0.5457], ["O", "4i", 0.1089, 0, 0.2147], ["O", "4i", 0.1253, 0, 0.0536], ["O", "4i", 0.1535, 0, 0.9086], ["O", "4i", 0.1738, 0, 0.7693], ["O", "4i", 0.2091, 0, 0.6332], ["O", "4i", 0.2306, 0, 0.4501], ["O", "4i", 0.2551, 0, 0.1245], ["O", "4i", 0.2815, 0, 0.9676], ["O", "4i", 0.3006, 0, 0.8028], ["O", "4i", 0.3313, 0, 0.6661], ["O", "4i", 0.3632, 0, 0.5221], ["O", "4i", 0.3848, 0, 0.354], ["O", "4i", 0.4152, 0, 0.2048], ["O", "4i", 0.4368, 0, 0.8763], ["O", "4i", 0.4544, 0, 0.7166], ["O", "4i", 0.4944, 0, 0.5724]], "relaxed_in": "r²SCAN+U (U = 1 eV on V)", "starting_structure": "a measured one from the Crystallography Open Database"}, "values": {"filled_shells": {"V 3d": {"electrons_per_atom": 2.9, "centre_eV": -4.35, "lower_mark_eV": -6.6, "upper_mark_eV": -0.5}, "O 2p": {"electrons_per_atom": 4.8, "centre_eV": -4.47, "lower_mark_eV": -6.5, "upper_mark_eV": -2.6}}, "states_at_the_fermi_level_per_eV_per_atom": 0.096, "mean_states_per_eV_per_atom_in_ranges_from_the_fermi_level": {"−1.5 to 0 eV": 0.16, "−0.3 to 0 eV": 0.18, "0 to 0.3 eV": 0.061, "0 to 1.5 eV": 0.26}, "shares_at_the_fermi_level_percent": {"V 3d": 76, "O 2p": 22, "the rest": 2}, "states_at_the_fermi_level_per_eV_per_atom_of_its_element": {"V 3d": 0.24, "O 2p": 0.033}}, "ground_state": {"method": "r²SCAN+U", "program": "our DFT code", "energy_above_hull_meV_per_atom": 29, "magnetic_order": "ferromagnetic", "kind_of_order_is_decided_in_this_method": false}, "notes_on_the_results": {"notes": ["Within 1.5 eV of the Fermi level the density of states, per eV and atom and averaged over about 0.1 eV, is highest (0.74) at the upper end of that range. Unaveraged, it is under 0.002, as in a gap or a very light band, from about −1.87 to −1.37 eV.", "The remaining notes are on the crystal's structure and ground state.", "The magnetic order is undecided, since the lowest states are too close to rank with confidence.", "The electrons with a U may settle in several states, and this is the lowest that a search found in this cell.", "The crystal comes out as a metal with its U, which suits insulators: a U favours moments, and an order of charges or orbitals that would open a gap can be missed."]}, "run_times": {"this_property": ["Our DFT code, r²SCAN+U single point with density of states (59 atoms, 300 k-points, 1,296-point k-mesh for the density of states, spin-polarised): 24 min on 32 vCPUs (AMD EPYC)."]}}